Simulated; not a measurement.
{"material": "amorphous Mg₅₉Si₄₁ oxynitride with 10% N", "family": "silicate, aluminate and oxynitride glasses", "design": {"Al": 0, "Mg": 59, "Sr": 0, "La": 0, "Y": 0, "Sc": 0, "Ta": 0, "Ti": 0, "nitrogen": 10}, "nominal_atomic_percent": {"Mg": 25.18, "Si": 17.5, "O": 51.59, "N": 5.73}, "method": "A learned potential (a NEP fitted to r²SCAN) cooled 16 melts of about 399 atoms from 3876 K at 7 K/ps in LAMMPS. Anions were kept from pairing in the melts, and any percentage of N in the name is of the anions. The densities and neighbours are the potential's, at 300 K, over the 16 that stayed amorphous. The mean coordination counts the anions around a cation, which lie within 2.7 Å of Mg and 2.1 Å of Si, or 0.1 Å more for nitrogen. The neighbours are counted in the same way. The rest are means over small cells, which the potential quenched faster. r²SCAN in the DFT code relaxed the atoms without spin, in a cell whose volume the potential had set, and HSE06 was run on the result. A gap lies between a cell's highest filled and lowest empty levels at Γ, so tail and defect states count. The formation energy is from the elements' crystals and O₂ and N₂ molecules, with no correction. The quench is many orders of magnitude faster than any real melt's, and the glass has no hydrogen or pores, so a deposited film may be denser or lighter. This composition may crystallise, unmix or lose nitrogen when it is really melted.", "check_against_measurements": {"summary": "This method's density was compared with 56 measurements on bulk silicate, aluminate and oxynitride glasses, of which 23 were new after the potential's last refit. It was 4% low on average and 11% low at worst, in the only glass with Ta, and a change between two glasses was off by 3.7% (root mean square). Only one glass had Ti, and every one with nitrogen also had Mg, Sr, Sc, Y or La. The number density is the same quantity over the known mean mass, so it has the same errors. No deposited film was compared, and nor was any gap, formation energy or coordination number.", "properties": {"density": {"bar": "met", "least_change_taken_as_resolved": "8%"}, "number density": {"bar": "met", "least_change_taken_as_resolved": "8%"}}}, "density_g_per_cm3": {"mean": 2.786, "standard_error": 0.007}, "atoms_per_nm3": {"mean": 83.513, "standard_error": 0.205}, "mean_coordination": {"mean": 4.498, "standard_error": 0.014}, "formation_energy_ev_per_atom": {"mean": -2.73, "standard_error": 0.017}, "r2scan_gap_ev": {"mean": 3.464, "standard_error": 0.169}, "hse06_gap_ev": {"mean": 4.387, "standard_error": 0.182}, "each_glass_density_g_per_cm3": [2.788, 2.747, 2.773, 2.803, 2.752, 2.776, 2.829, 2.794, 2.838, 2.802, 2.748, 2.785, 2.796, 2.794, 2.752, 2.802], "neighbours": {"Mg": {"O": {"number": 4.472, "distance_angstrom": 2.089}, "N": {"number": 0.37, "distance_angstrom": 2.208}}, "Si": {"O": {"number": 3.321, "distance_angstrom": 1.643}, "N": {"number": 0.681, "distance_angstrom": 1.709}}}, "small_cells": {"asked": 6, "relaxed": 6, "with_hse06": 6, "whose_relaxation_ended_early": 0, "with_crystalline_order": 0}, "run_times": ["a learned potential's quench at 7 K/ps in LAMMPS, 4 melts to a run, 4 runs (396 to 403 atoms): 5,246 to 5,516 s each on 4 vCPUs (AMD EPYC).", "a learned potential's quench of 6 small cells in LAMMPS (80 atoms): 216 s on 4 vCPUs (AMD EPYC).", "r²SCAN relaxation, 6 runs (77 to 82 atoms): 23 to 71 s each on 16 vCPUs (Intel Xeon).", "r²SCAN single point, 6 runs (77 to 82 atoms): 8 to 14 s each on 16 vCPUs (Intel Xeon).", "HSE06 single point, 6 runs (77 to 82 atoms): 23 to 40 s each on 16 vCPUs (Intel Xeon)."]}